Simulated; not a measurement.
{"formula": "KNaGdTaO5", "space_group": "P4/nmm", "property": "pair of antisites", "of": {"defect": "two of Gd, K, Na and Ta on each other's sites", "charge": 0}, "method": {"name": "r²SCAN supercell, relaxed in a fixed cell", "program": "dft", "known_error": "It wasn't checked against measurement; in our tests larger cells changed it by up to 0.52 eV, and may change it by more where the two atoms aren't neighbours or leave their sites."}, "notes": ["Only the neutral defect was calculated, though in a crystal with a gap a charged one may cost less.", "The values leave out spin–orbit coupling.", "The remaining notes are on the crystal's structure and ground state.", "In a wide-gap oxide of Ti, V, Nb, Ta, Mo or W, the gap in r²SCAN is typically 0 to 15% below the measured edge of absorption, by our tests.", "r²SCAN can choose the wrong magnetic order, or give one to a crystal that really has none."], "caution": "Some of these results are doubtful; see the notes after them.", "values": {"energy_to_exchange_two_nearby_atoms_eV": null}, "structure": {"origin_choice": 2, "cell": {"a": 5.666, "c": 8.215}, "sites": [["K", "2a", 0.75, 0.25, 0], ["Na", "2c", 0.25, 0.25, 0.2413], ["Gd", "2b", 0.75, 0.25, 0.5], ["Ta", "2c", 0.25, 0.25, 0.7394], ["O", "2c", 0.25, 0.25, 0.9641], ["O", "8j", 0.018, 0.018, 0.6677]], "relaxed_in": "r²SCAN", "starting_structure": "a calculated one from the Materials Project"}, "ground_state": {"method": "r²SCAN", "program": "dft", "energy_above_hull_meV_per_atom": 0, "magnetic_order": "ferromagnetic", "kind_of_order_is_decided_in_this_method": false}, "notes_on_the_results": {"notes": ["Its energy isn't settled. One K lies 6.6 Å away, about as far as the supercell reaches, yet its bond to one O, which is 5.7 Å from the defect, goes from 3.39 to 3.14 Å. So the distortion may be that of the defect and its copies together, and a lone one's may differ. In a supercell of 72 atoms that repeats every 11.3 Å, the calculation gave 1.40 eV for the exchange of K–Na (3.46 Å). A lone swap's energy in this crystal may be very different, so nothing here counts as a value. A learned potential (PET-OMat) gave DFT its first guess.", "The remaining notes are on the crystal's structure and ground state.", "The magnetic order is undecided, since the lowest states are too close to rank with confidence.", "The gap depends on the order: in r²SCAN and on the same k-points, another state, with opposed spins and no net moment, has a gap that is 0.31 eV wider."]}, "run_times": {"this_property": ["The learned potential PET-OMat, relaxations of a supercell with an antisite pair (72 atoms, 8 defect positions): 1.8 min on 16 vCPUs (AMD EPYC).", "r²SCAN relaxation in a fixed cell, 3 runs (72 atoms, 2×2×2 k-mesh, spin-polarised, 6 steps): 62 to 73 s each on 16 vCPUs (AMD EPYC), summing to 3.3 min.", "r²SCAN single point, 2 runs (72 atoms, spin-polarised): 34 s (2×2×2 k-mesh) and 62 s (16 k-points) on 16 vCPUs (AMD EPYC).", "r²SCAN single point, 2 runs (18 atoms, spin-polarised): 18 s (32 k-points) and 22 s (64 k-points) on 4 vCPUs (AMD EPYC).", "Together these used 1.8 vCPU-hours.", "Its runs, timed or not, include those on the perfect crystal."]}}